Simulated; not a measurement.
{"material": "amorphous Al₀.₆Hf₀.₄O₁.₄₆N₀.₁₆ on 4H-SiC", "family": "amorphous insulators on GaN and silicon carbide", "design": {"channel": "4H-SiC", "host": "Al", "guest": "Hf", "share": 0.4, "nitrogen": 0.1}, "what": "band alignment of amorphous Al₀.₆Hf₀.₄O₁.₄₆N₀.₁₆ on 4H-SiC(0001)", "method": "The line-up is the mean of 10 stacks in r²SCAN, and the insulator's edges are the median of 6 vibrating cells in dielectric-dependent PBE0. All were quenched with the learned potential PET-MAD. The channel's edges are HSE06's, with spin–orbit coupling. The code is our DFT code, but for the channel's lattice and spin–orbit shift and the permittivity, which are VASP's. The interfaces are abrupt, with no interlayer. A stack has a gap if r²SCAN gives it over 0.3 eV at its one k-point. The others are averaged in, and the barriers are unsound if they are the majority. The optical permittivity is from r²SCAN in VASP.", "check_against_measurements": {"summary": "Barriers for holes were compared with 18 photoemission values from three groups, mostly of simple oxides on GaN. A change of insulator within one group's values was 0.63 eV off, against 1.03 eV for predicting no change, but among the metal oxides alone it was hardly better than predicting no change. Barriers for electrons failed the same check (1.6 eV off, no better than no change), and oxynitrides, the interface's own dipole and the other properties are unchecked.", "properties": {"barrier for holes": {"bar": "missed, with an error in a change of 0.63 eV, where 0.5 was allowed and predicting no change gives 1.03", "least_change_taken_as_resolved": "0.65 eV"}}, "failed": {"barrier for electrons": "an error in a change of 1.63 eV, against a bar of 0.50 and 1.60 for predicting no change"}}, "known_limit": "Against 12 measured cases on GaN and SiC, ten of this method's conduction edges were within about 0.8 eV, as often high as low. MgO's was about 3 eV too low, and that of an oxide of Al and Ti 1.5 eV too high. So a change in the barrier for electrons between insulators was no better than predicting none.", "caveats": ["By our own rule, a cell is partly crystallised if its cations' strongest Bragg peak is over half a perfect crystal's. Glassy ones have 0.15 to 0.4 of it, and some lie between.", "The hybrid's gaps of these glasses can miss those of real films by about 2 eV either way. Silica's is 9.9 eV against a measured 8.9 (Afanas'ev and Stesmans, 2000), and MgO's barriers on GaN are 2.3 eV for holes and 0.1 for electrons, against a measured 1.2 and 2.8 (Supardan and colleagues, 2019)."], "against_photoemission": "This very pair wasn't compared. In the check's Al₂Hf₂O₇ on 4H-SiC, the insulator's conduction edge over the channel's valence edge is 0.24 eV below one group's measured value, and the barrier for holes is 1.01 eV above one group's measured value. Nitrogen moves the valence edge, and this design may miss by another amount.", "percent_of_stacks_with_a_gap": 100.0, "channel_gap_ev": 3.137, "values": {"electron_barrier_ev": 0.923, "hole_barrier_ev": 2.054, "insulator_gap_ev": 6.114, "density_g_cm3": 5.825, "optical_permittivity": 3.468}, "standard_errors_of_sampling": {"electron_barrier_ev": 0.13, "hole_barrier_ev": 0.187, "insulator_gap_ev": 0.186, "density_g_cm3": 0.084, "optical_permittivity": 0.045}, "partly_crystallised_but_counted_with_the_rest": {"stacks": "0 of 10", "cells_of_the_glass": "0 of 6"}, "definitions": "The barrier for holes is the channel's valence edge less the insulator's, and that for electrons is the insulator's conduction edge less the channel's. By our own rule, the glass's valence edge passes over one filled level for every 20 anions, which in oxides usually puts it 0.2 to 0.7 eV under the highest, and with nitrogen can put it further. Its conduction edge passes over up to as many empty levels that are spread over fewer than ten atoms.", "run_times": ["r²SCAN and HSE06 on the channel's crystal in our DFT code (8 atoms): 8 s on 16 vCPUs (Intel Xeon).", "melt, quench and vibrations of the glass with PET-MAD, 6 runs (118 atoms): 2,426 to 2,753 s each on 4 vCPUs (AMD EPYC).", "r²SCAN relaxation of the glass in our DFT code, 6 runs (118 atoms): 127 to 663 s each on 16 vCPUs (AMD EPYC, Intel Xeon).", "levels of the glass in our DFT code, once with HSE06 and twice with dielectric-dependent PBE0, 6 runs (118 atoms): 351 to 636 s each on 16 vCPUs (AMD EPYC, Intel Xeon).", "melt and quench of the insulator on the channel with PET-MAD, 10 runs (284 atoms): 878 to 2,027 s each on 16 vCPUs (AMD EPYC, Intel Xeon).", "r²SCAN relaxation of the stack in our DFT code, 10 runs (380 atoms): 196 to 618 s each on 16 vCPUs (AMD EPYC, Intel Xeon)."]}